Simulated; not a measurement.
{"formula": "La2Si2O7", "space_group": "P-1", "property": "point defect", "of": {"defect": "F on O's site", "site": ["O", "2i", 0.0608, 0.9817, 0.1499]}, "method": {"name": "r²SCAN supercell at one k-point, searched from several starting structures in PBEsol, corrected for its size, and set against HSE06's band edges, with the energies of the states that are stable or nearly so from a larger supercell of 176 atoms", "program": "VASP 6.6.1, with our DFT code for the band edges and the permittivity, and pydefect 0.10.1 for the correction", "known_error": "Twenty donors' levels were 0.15 eV from measured ones on average, but the seven deeper than 0.1 eV were 0.4 off and the worst 1.4; formation energies were 0.5 eV off for Schottky and Frenkel pairs, nearly all in halides, and a like calculation of neutral oxygen vacancies was 0.8 eV off; those tests had no larger supercell."}, "notes": ["A charge more negative than −1 would be unusual for this defect, and isn't counted. Its last electrons may be trapped on the host's atoms beside it. Whether a charge more negative than −1 is stable isn't known, since that turns on an energy that this method can't give.", "Only the nearest neighbours are listed, so longer bonds may be left out. An element's sites are numbered in the order in which the structure lists them. HSE06 often makes so wide a gap too narrow, by a few tenths of an eV or, in the widest, by over 2 eV, so levels may lie further from one edge or both than is given, and one just inside the true gap may be missed. The edges' error also passes into the formation energies of charged states, and of those with a shallow or localised carrier.", "The remaining notes are on the crystal's structure and ground state.", "The gap in r²SCAN is typically 20 to 30% too narrow, by our tests."], "caution": "Some of these results are doubtful; see the notes after them.", "structure": {"cell": {"a": 6.82, "b": 6.875, "c": 12.517, "alpha": 82.84, "beta": 88.3, "gamma": 88.88}, "sites": [["La", "2i", 0.0809, 0.3337, 0.1558], ["La", "2i", 0.2377, 0.7152, 0.3517], ["La", "2i", 0.3226, 0.2631, 0.8615], ["La", "2i", 0.3692, 0.8671, 0.6394], ["Si", "2i", 0.1625, 0.8141, 0.0885], ["Si", "2i", 0.1634, 0.1942, 0.4118], ["Si", "2i", 0.2268, 0.3956, 0.6068], ["Si", "2i", 0.4302, 0.7844, 0.8962], ["O", "2i", 0.0037, 0.3266, 0.9517], ["O", "2i", 0.0182, 0.8663, 0.6546], ["O", "2i", 0.0608, 0.9817, 0.1499], ["O", "2i", 0.0766, 0.4155, 0.7086], ["O", "2i", 0.0926, 0.2832, 0.5242], ["O", "2i", 0.2937, 0.6384, 0.8385], ["O", "2i", 0.2974, 0.3521, 0.3363], ["O", "2i", 0.2995, 0.9035, 0.9827], ["O", "2i", 0.3035, 0.5971, 0.5423], ["O", "2i", 0.3085, 0.67, 0.1655], ["O", "2i", 0.3072, 0.0053, 0.447], ["O", "2i", 0.3804, 0.3151, 0.045], ["O", "2i", 0.4026, 0.2505, 0.6531], ["O", "2i", 0.4886, 0.9621, 0.8039]], "relaxed_in": "r²SCAN", "starting_structure": "a measured one from the Crystallography Open Database"}, "values": {"host_band_gap_eV": 6.84, "stable_charges": [1, -1], "further_charges_may_be_stable": true, "transition_levels": [{"charges": "+1/-1", "above_valence_band_eV": 4.95, "below_conduction_band_eV": 1.89}], "formation_energy_with_fermi_level_at_valence_band_top_eV": {"+1": -3.59, "0": 2.27, "-1": 6.31}, "formation_energy_with_fermi_level_in_mid_gap_eV": -0.17, "growth_for_these_energies": {"favours_the_defect": "most", "chemical_potentials_from_elements_at_0_K_eV": {"F": -4.96, "O": -4.58}, "in_equilibrium_with": ["elemental Si", "solid LaF₃ from the Materials Project", "solid LaSiO₃F from the Materials Project"]}}, "ground_state": {"method": "r²SCAN", "program": "our DFT code", "energy_above_hull_meV_per_atom": 0, "magnetic_order": "none"}, "notes_on_the_results": {"notes": ["Charges from +1 to −3 were calculated, in a supercell of 88 atoms whose images lie 9.6 Å apart. There, at one mean-value k-point, away from Γ, VASP relaxed 49 defect structures with PBEsol, and then, with r²SCAN, the best at each charge that the defect held. A relaxation stops, often at its first step in the second functional, once it is predicted to gain under 4 meV more in the first or 8 meV in the second, and that gain is counted. One that runs out of steps may have up to 50 meV left. The size correction (after Kumagai and Oba) uses a static permittivity of 12.8 to 15.3 by axis. Each of three sites of O had its own search through the charges. The numbers here are for the site O3, on which the defect costs least in r²SCAN, to within 0.05 eV, at a charge of −1. Of the 14 sites that O has, only three were calculated.", "Aligned by the mean electrostatic potential, HSE06's valence-band top lies 0.76 eV below r²SCAN's, and its conduction-band bottom 0.64 eV above r²SCAN's, whose gap is 5.44 eV with the supercell's settings. Unless it is said below, a deep level stays put while those edges move, so its depth changes by that edge's shift.", "With r²SCAN, VASP also relaxed the states that are stable or nearly so in a larger supercell, of 176 atoms whose images lie 13.8 Å apart, and corrected them likewise. That changed their energies by −0.02 eV at +1, −0.01 eV at 0, −0.03 eV at −1, −0.09 eV at −2 and +0.06 eV at −3. The results include those changes, while the structures, the relaxation that follows a capture and any other state's energy are the first cell's. Counting from the valence-band top, the first cell alone gave (+1/−1) at 4.95 eV; (−1/−3) at 6.32 eV. Not all of that is settled. A still larger cell might move (−2/−3) by up to as much again, either way.", "The level (+1/−1) takes more than one electron at once (negative U), and there the charge 0 lies 0.91 eV higher.", "At a charge of +1, it has 1 Si at 1.64 Å, where O had 1 Si at 1.60 Å and 1 La at 2.44 Å (of which 1 La is now 2.64 Å away). At a charge of −1, it has 3 La at 2.36 to 2.76 Å, 5 O at 2.43 to 2.78 Å and 1 Si at 2.70 Å, where O had 1 Si at 1.60 Å and 1 La at 2.44 Å (of which 1 Si is now 2.95 Å away), and lies 1.8 Å off the site. At a charge of −2, with one unpaired electron and 70% of the atoms' spin on two La, it has 3 La at 2.37 to 2.56 Å, 5 O at 2.45 to 2.77 Å and 1 Si at 2.75 Å, where O had 1 Si at 1.60 Å and 1 La at 2.44 Å (of which 1 Si is now 2.95 Å away), and lies 1.8 Å off the site. At a charge of −3, it has 3 La at 2.46 to 2.56 Å, 5 O at 2.54 to 2.86 Å and 1 Si at 2.71 Å, where O had 1 Si at 1.60 Å, 1 La at 2.44 Å and 3 O at 2.65 to 2.71 Å, and lies 0.9 Å off the site, and 2 O atoms have moved 1.2 to 1.3 Å off their sites.", "The following capture's numbers are only for information, and aren't settled, since the energy of one of its two charges isn't. At a charge of −2 the defect can capture a hole from the valence-band top, which frees 6.31 eV. The atoms then move, by 4.1 amu^½ Å in mass-weighted distance, and give 0.89 eV to phonons, so the emission peaks at 5.42 eV. Of that relaxation, 0.36 eV is the correction for the cell's size, mostly for the ions' polarisation beyond it. The motion and its forces are only those within the cell. By the forces that set off that motion, the phonons' mean energy is 58 meV, and so the Huang–Rhys factor is 15. That makes the band 0.54 eV wide at half its height in the cold, and 0.60 eV at 300 K. The two states' parabolas cross 8.3 eV up, which is the classical barrier to capture without light. Any error in HSE06's gap passes into these energies.", "Much of the conduction-band bottom lies on La, whose 4f levels r²SCAN misplaces, so the defect's levels are less sure than usual.", "The levels on the other sites are only for information, and are from r²SCAN's energies in the first supercell, counted from HSE06's valence-band top. On O12 it costs 0.45 eV more in mid-gap, and has (+1/−1) at 5.20 eV; (−1/−2) at 6.27 eV; (−2/−3) at 6.56 eV, though that isn't settled. On O8 it costs 1.65 eV more in mid-gap, and has (+1/−1) at 4.61 eV. On O12 the levels aren't settled, since at a charge of −3 the whole cell rearranged. Started from the same rearrangement, the perfect supercell gains nothing that matters in PBEsol, so the rearrangement is the defect's own, and reaches too far for this cell. So a lower state on another site may have been missed.", "These numbers aren't settled, and are only for information. With the Fermi level at the valence-band top, the formation energy came out at 12.62 eV at a charge of −2 and 19.04 eV at −3. Counted from the valence-band top, the runs put the level (−1/−2) at 6.31 eV and the level (−2/−3) at 6.42 eV.", "F₂ and O₂ are taken as no richer than at 1000 K and 1 bar, and all else is at 0 K. With the Fermi level less than 3.59 eV above the valence-band top, or less than 0.53 eV below the conduction-band bottom, its energy is below zero, so it would form until it had pushed the Fermi level back."]}, "run_times": {"this_property": ["Our DFT code, r²SCAN single point (44 atoms, 16 k-points): 25 s on 4 vCPUs (Intel Xeon 6975P-C).", "Our DFT code, HSE06 single point with band energies (44 atoms, 12 k-points, bands at 8 k-points): 15 min on 16 vCPUs (AMD EPYC).", "Our DFT code, r²SCAN single point with band energies (44 atoms, 36 k-points, bands at 4 k-points): 16 s on 16 vCPUs (AMD EPYC).", "Our DFT code, r²SCAN DFPT Γ-point phonons, permittivity and Born charges with their ground state (44 atoms, 16 k-points, further k-points of its own for the field's response): 1.8 min on 16 vCPUs (AMD EPYC).", "pydefect, finite-size charge corrections, 58 runs: 2 to 4 s each on 4 vCPUs, summing to 2.4 min.", "Its runs, timed or not, include those on the perfect crystal, and any on an element, but not those behind its hull of competing phases."]}}